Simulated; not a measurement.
{"formula": "Ra2CaC6O6N6", "space_group": "R-3", "property": "band gap", "method": {"name": "HSE06, without phonons or spin–orbit coupling, but for the values that name the coupling", "program": "dft"}, "notes": ["HSE06's band edges were sought on its k-mesh, at points where the ground state's bands lie at or near their edges, and where its own levels pointed to a narrower gap. So a place that symmetry doesn't fix is usually taken from those bands, and is only rough.", "The change that spin–orbit coupling makes to the gap is from HSE06 made self-consistent with it.", "Coordinates of k are in the reciprocal axes of the conventional cell.", "The remaining notes are on the crystal's structure and ground state.", "Nearly all the compounds of Ra from which the hull is built are copies of like elements' compounds, so a missing competing phase is likelier than usual."], "structure": {"cell": {"a": 7.19, "c": 18.039}, "sites": [["Ra", "6c", 0, 0, 0.2155], ["Ca", "3a", 0, 0, 0], ["C", "18f", 0.0512, 0.2046, 0.586], ["O", "18f", 0.0287, 0.7645, 0.0835], ["N", "18f", 0.0525, 0.2119, 0.413]], "relaxed_in": "r²SCAN", "starting_structure": "a guess, made by putting other elements into another crystal's structure, with its cell estimated from like compounds, by learned potentials and a fit to DFT's volumes"}, "values": {"band_gap_eV": 6.07, "gap_type": "indirect", "valence_top_at": "near k = (0.61, −0.32, 0.94)", "conduction_bottom_at": "zone-boundary point k = (0, 0.5, 1)", "least_direct_gap_eV": 6.11, "least_direct_gap_at": "near k = (0.17, 0.37, 1.13)", "band_gap_with_spin_orbit_eV": 6.06, "least_direct_gap_with_spin_orbit_eV": 6.11}, "ground_state": {"method": "r²SCAN", "program": "dft", "energy_above_hull_meV_per_atom": 0, "band_gap_eV": 5.12, "band_gap_with_spin_orbit_eV": 5.11, "magnetic_order": "none"}, "notes_on_the_results": {"notes": ["At their nearest, the two edges' k-points lie 0.25 Å⁻¹ apart."], "on_the_method": {"known_error": "In our tests on 19 crystals other than halides to which it gave over 6 eV, HSE06 missed the measured gap, mostly an edge of absorption, by 0.65 eV on average, and was usually too narrow."}}, "run_times": {"this_property": ["HSE06 single point with band energies, 2 runs (21 atoms): 23 s (16 k-points, bands at 2 k-points) and 41 s (25 k-points, bands at 5 k-points) on 16 vCPUs (Intel Xeon).", "HSE06+SOC single point with band energies (21 atoms, 16 k-points, bands at 2 k-points): 8.2 min on 32 vCPUs (Intel Xeon).", "Together these used 4.6 vCPU-hours."]}}